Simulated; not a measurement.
{"formula": "WSe6AtCl6", "space_group": "P-1", "property": "relaxed structure and formation energy", "method": {"name": "r²SCAN+rVV10", "program": "dft", "known_error": "On crystals of molecules or chains in our tests, it missed measured formation enthalpies by 0.07 eV per atom and volumes by 3% on average."}, "notes": ["A learned potential took the relaxation's first steps, and DFT finished it. No distortion of lower symmetry was looked for, except any that an order of spins or orbitals brings, so the crystal may be unstable against one.", "The values with spin–orbit coupling rest on a further run, with no atom moved and the spins started along c. All the others leave it out.", "The hull is built from a list of measured and predicted phases of these elements, in the same method. Most of those were relaxed by a learned potential and then loosely by DFT, which in a few left the potential's cell as it was.", "Without a U, a chloride of W may be bound much too strongly: in our one test, r²SCAN+rVV10 made the formation energy of WCl₅ 25% more negative than its measured enthalpy (NIST-JANAF tables).", "A label such as Se1 counts that element's sites, in the structure's order.", "Our list of phases has no other structure of this formula, so none was compared.", "Nearly all the compounds of At from which the hull is built are copies of like elements' compounds, so a missing competing phase is likelier than usual.", "Spin–orbit coupling, left out unless a result names it, is strong in At. In our r²SCAN tests it raised four astatides' formation energies by 0.2 eV per At atom, lowered KAtF₄'s by as much, and narrowed the astatides' gaps by up to 0.9 eV.", "Astatine has no stable isotope, so this crystal is radioactive.", "Its gap is called direct or indirect in the zone of the magnetic cell, which is twice as large as the crystal's primitive cell and folds its bands.", "Without a U, the gap in r²SCAN+rVV10 of a compound with moments on an open d shell can be several times too narrow.", "The magnetic orders were compared without spin–orbit coupling, which is strong on W, and can change which is lowest.", "r²SCAN+rVV10 can choose the wrong magnetic order, or give one to a crystal that really has none."], "caution": "Some of these results are doubtful; see the notes after them.", "values": {"formation_energy_eV_per_atom": -0.557, "energy_above_hull_meV_per_atom": 3, "band_gap_eV": 0.3, "gap_is_direct": false, "least_direct_gap_eV": 0.42, "density_g_per_cm3": 4.61, "volume_Å3_per_atom": 27.82, "magnetic_order": "antiferromagnetic", "kind_of_order_is_decided_in_this_method": false, "net_moment_μB_per_formula_unit": 0.0, "formation_energy_with_spin_orbit_eV_per_atom": -0.562, "band_gap_with_spin_orbit_eV": 0.27, "dimensions_of_bonding": 1, "is_polar": false, "nearest_neighbours_Å": {"Se–Se": 2.29, "W–Cl": 2.32, "Se–At": 2.82}, "neighbours": {"W": "6 Cl (2 at 2.32, 2 at 2.33 and 2 at 2.34 Å) [WCl₆ octahedron]", "Se1": "2 Se at 2.41 Å (99° apart) and 1 At at 2.82 Å", "Se2 and Se3": "2 Se at 2.29 to 2.41 Å (104° apart)", "At": "2 Se at 2.82 Å (180° apart)", "Cl1, Cl2 and Cl3": "1 W at 2.32 to 2.34 Å"}, "lowest_mixture_of_other_formulas": [{"formula": "WCl6", "space_group": "R-3", "share_of_atoms": 0.5, "formation_energy_eV_per_atom": -1.119, "structure_is_from": "the Materials Project"}, {"formula": "Se", "share_of_atoms": 0.429}, {"formula": "At", "share_of_atoms": 0.071}], "energy_above_that_mixture_meV_per_atom": 3}, "structure": {"cell": {"a": 6.729, "b": 7.36, "c": 7.989, "alpha": 92.31, "beta": 98.04, "gamma": 95.32}, "sites": [["W", "1a", 0, 0, 0], ["Se", "2i", 0.3577, 0.7249, 0.6244], ["Se", "2i", 0.4346, 0.4835, 0.2264], ["Se", "2i", 0.4746, 0.243, 0.6218], ["At", "1g", 0, 0.5, 0.5], ["Cl", "2i", 0.0831, 0.0121, 0.2937], ["Cl", "2i", 0.1246, 0.7169, 0.9825], ["Cl", "2i", 0.3185, 0.1429, 0.9738]], "relaxed_in": "r²SCAN+rVV10", "before_relaxation": {"source": "a guess, made by putting other elements into another crystal's structure, with its cell estimated from like compounds, by learned potentials and a fit to DFT's volumes", "space_group": "P-1", "cell": {"a": 6.755, "b": 7.645, "c": 8.262, "alpha": 93.59, "beta": 97.35, "gamma": 96.85}, "sites": [["W", "1a", 0, 0, 0], ["Se", "2i", 0.3661, 0.7217, 0.6305], ["Se", "2i", 0.436, 0.4852, 0.2347], ["Se", "2i", 0.4683, 0.2512, 0.6105], ["At", "1g", 0, 0.5, 0.5], ["Cl", "2i", 0.0781, 0.0135, 0.2824], ["Cl", "2i", 0.1147, 0.726, 0.976], ["Cl", "2i", 0.3202, 0.1374, 0.9797]]}}, "notes_on_the_results": {"notes": ["The lowest orders that were compared lie within 1 meV per magnetic atom of each other, so in this method the crystal would order only below about 10 K, if at all, unless other pairs of spins couple more strongly.", "The strongest bonds, judged by their lengths, form chains and separate WCl₆ groups, and the shortest contact between those is Se–Cl at 3.12 Å.", "The formation energy is relative to bcc W, trigonal Se, solid At₂ (a calculated form, as the solid has never been made) and Cl₂ molecules.", "The relaxed crystal is itself among the listed phases, one built by analogy with a form of WSe₆ICl₆.", "The magnetic order is undecided, since the lowest states are too close to rank with confidence.", "The gap depends on the order: in r²SCAN+rVV10 and on the same k-points, another state, with a net moment of 1.0 μB per formula unit, has a gap that is 0.08 eV narrower.", "Spin–orbit coupling changes the gap by at most a third, and on average narrows the direct gaps by under a third of the least one, so the bands are taken not to be inverted by it. Its band edges weren't searched for again with spin–orbit coupling, so its gap with that may be too wide."]}, "run_times": {"relaxation_and_ground_state": ["The learned potential PET-MAD, first guess at the structure, which DFT may not use (14 atoms): 19 s on 4 vCPUs (AMD EPYC).", "r²SCAN+rVV10 single point, 15 runs (spin-polarised): from 25 s (14 atoms, 36 k-points, light settings) to 2.0 min (14 atoms, 128 k-points) on 16 vCPUs (Intel Xeon), summing to 14 min.", "r²SCAN+rVV10 single point (14 atoms, 36 k-points, light settings): 41 s on 4 vCPUs (Intel Xeon).", "r²SCAN+rVV10 relaxation, 3 runs (spin-polarised): from 2.8 min (14 atoms, 120 k-points, 2 steps) to 19 min (14 atoms, 48 k-points, 27 steps) on 16 vCPUs (Intel Xeon), summing to 30 min.", "r²SCAN+rVV10 single point with band energies, 4 runs (28 atoms, spin-polarised): from 2.5 min (60 k-points, bands at 22 k-points) to 23 min (60 k-points, bands at 134 k-points) on 16 vCPUs, summing to 34 min.", "r²SCAN+rVV10+SOC single point with band energies (28 atoms, 24 k-points, bands at 14 k-points): 27 min on 16 vCPUs (Intel Xeon).", "Together these used 28 vCPU-hours."]}}